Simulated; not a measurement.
{"subject": "Segregation of P to the coincidence interface of Cu(111) with Ta-terminated WC-type TaN(0001)", "series": ["Guests at the coincidence interface of Cu(111) with Ta-terminated WC-type TaN(0001), in which the guest changes", "P at the interfaces of Cu (fcc), in which the other material or the faces that meet changes"], "method": "Plane-wave PAW r²SCAN, at a cutoff of 510 eV, with no spin–orbit coupling, zero-point energy or entropy. The periodic cell has 147 sites and one guest for every 0.66 nm² of the interface, 8.8 Å from its images. Its size is fixed, and its second interface, whose atoms are held, is 14.7 Å away across the Cu. The learned potential PET-MAD proposed forms at the interface from 48 starts. r²SCAN relaxed 7 of those forms, mostly the likeliest to be lowest. The perfect crystal, in a cell of 108 sites, was searched likewise. The starts had the guest both on sites and in holes, and an atom that it replaces goes to the perfect crystal. A guest beside a vacancy wasn't tried, and a large one may lie lower there. Nor was it tried on the sites of the TaN or inside that, where it may lie lower. Relaxations ran to 0.015 eV/Å, looser than the program's default, on 6 k-points with a Gaussian smearing of 0.25 eV. Each energy is a single point on 33 k-points, at a smearing of 0.15 eV, with a search for lower electronic states, extrapolated to no smearing. In those the program solves a few k-points and interpolates to the rest, which isn't its default, and the search's trials take a coarser mesh. The other cells' meshes are about as dense. The other methods are such single points on r²SCAN's lowest structures, scaled to their own volume of Cu: PBEsol (480 eV, lengths × 0.9964) and RPBE (480 eV, lengths × 1.0269). Neighbours are an element's atoms up to 1.25 times as far as its nearest. A segregation energy is a form's energy less that of the guest's lowest form in the perfect crystal, so a negative one means that the interface binds it. Whether the guest would dissolve or precipitate isn't tested.", "known_errors": "In our tests on 6 cases at interfaces, twice the area moved the lowest segregation energy by 0.04 eV on average (8% of the mean size, and at most 0.11 eV), and the change in the work of separation by 0.07 eV on average (8% of the mean size, and at most 0.18 eV). Harder searches on other potentials found a form over 0.05 eV lower, in the bulk or at the interface, in none of 20 random cases, and on the faces in 4 of 20. None of those tests had a compound wire or SiO2. ", "lab_check": "Too few measurements could be compared to pass or fail our segregation energies at interfaces. Against the only one, a loosely measured enthalpy at Al's interface with Al₂O₃, r²SCAN bound the guest too weakly, by 57% of the measured size.", "clean_interface": {"method": "r²SCAN", "surface_cells_of_wire_and_partner": [4, 3], "angle_between_their_shortest_lattice_vectors_deg": 30.0, "wire_strain_percent": 0, "partner_principal_strains_percent": [-0.6, -0.6], "wire_thickness_A": 14.7, "partner_thickness_A": 11.0, "wire_atoms_in_a_full_layer": 12, "wire_atoms_added_at_the_interface": 0, "wires_outer_layers": [{"atoms": 12, "spacing_from_the_partners_first_layer_A": 2.31}], "pairs_across_the_interface": {"Cu-N": {"shortest_A": 3.84}, "Cu-Ta": {"shortest_A": 2.54, "within_3.62_A": {"pairs_per_nm2": 54.2, "mean_A": 2.9}}}, "work_of_separation_J_m2": 3.86, "work_of_parting_one_layer_within_the_wire_J_m2": 3.1, "found_by": "learned potentials' searches over translations and the number of the wire's atoms, with the lowest forms relaxed in r²SCAN. The orientation and termination were chosen, and the interface was kept sharp."}, "in_the_perfect_crystal": [{"form": "in place of Cu", "r²SCAN": {"site_without_the_guest": {"neighbours": "12 Cu at a mean 2.53 Å", "Voronoi_volume_A3": 11.4}, "guest_to_neighbours_A": {"Cu": [2.53, 2.53, 2.53, 2.53, 2.53, 2.53, 2.53, 2.53, 2.53, 2.53, 2.53, 2.53]}, "guest_Voronoi_volume_A3": 11.4, "largest_move_of_the_host_A": 0.03, "guest_Bader_charge_e": -0.57}}], "at_the_interface": [{"form": "in place of Cu, 1.1 Å from the plane", "such_places_per_nm2": 4.52, "r²SCAN": {"site_without_the_guest": {"neighbours": "9 Cu at a mean 2.54 Å and 3 Ta at a mean 2.82 Å", "Voronoi_volume_A3": 12.3}, "guest_to_neighbours_A": {"Cu": [2.29, 2.29, 2.29, 2.71, 2.71, 2.72, 2.74, 2.74, 2.75], "Ta": [2.68, 2.69, 2.69]}, "guest_Voronoi_volume_A3": 12.1, "largest_move_of_the_host_A": 0.09, "guest_Bader_charge_e": -0.9, "segregation_energy_eV": -0.81}}, {"form": "in place of Cu, 1.2 Å from the plane (the roomiest site)", "such_places_per_nm2": 13.55, "r²SCAN": {"site_without_the_guest": {"neighbours": "9 Cu at a mean 2.54 Å and 3 Ta at a mean 2.93 Å", "Voronoi_volume_A3": 12.6}, "guest_off_that_site_A": 0.39, "guest_to_neighbours_A": {"Cu": [2.2, 2.4, 2.49, 2.5, 2.71], "Ta": [2.43, 2.8, 2.83]}, "guest_Voronoi_volume_A3": 12.8, "largest_move_of_the_host_A": 0.14, "guest_Bader_charge_e": -0.85, "segregation_energy_eV": -0.68}}, {"form": "interstitial, 0.8 Å from the plane", "such_places_per_nm2": 4.52, "r²SCAN": {"nearest_site_of_the_clean_cell_A": 1.27, "guest_to_neighbours_A": {"Cu": [2.2, 2.28, 2.31, 2.34, 2.37, 2.42], "Ta": [2.47, 2.66, 2.71]}, "guest_Voronoi_volume_A3": 11.0, "largest_move_of_the_host_A": 1.07, "guest_Bader_charge_e": -0.92, "segregation_energy_eV": -0.44}}, {"form": "near a site of Cu, whose atom it has pushed into a hole, 0.8 Å from the plane", "such_places_per_nm2": 13.55, "r²SCAN": {"site_without_the_guest": {"neighbours": "9 Cu at a mean 2.54 Å and 3 Ta at a mean 2.93 Å", "Voronoi_volume_A3": 12.6}, "guest_off_that_site_A": 0.68, "guest_to_neighbours_A": {"Cu": [2.25, 2.29, 2.38, 2.39, 2.4, 2.4], "Ta": [2.54, 2.55, 2.75]}, "guest_Voronoi_volume_A3": 11.4, "largest_move_of_the_host_but_for_the_pushed_atom_A": 0.9, "guest_Bader_charge_e": -0.9, "segregation_energy_eV": -0.24}}, {"form": "interstitial, 0.8 Å from the plane", "such_places_per_nm2": 4.52, "r²SCAN": {"nearest_site_of_the_clean_cell_A": 1.19, "guest_to_neighbours_A": {"Cu": [2.21, 2.26, 2.27, 2.39, 2.45, 2.45], "Ta": [2.53, 2.64, 2.8]}, "guest_Voronoi_volume_A3": 11.4, "largest_move_of_the_host_A": 1.13, "guest_Bader_charge_e": -0.87, "segregation_energy_eV": -0.21}}, {"form": "in place of Cu, 3.2 Å from the plane (the tightest site)", "such_places_per_nm2": 4.52, "r²SCAN": {"site_without_the_guest": {"neighbours": "12 Cu at a mean 2.53 Å", "Voronoi_volume_A3": 11.5}, "guest_to_neighbours_A": {"Cu": [2.45, 2.45, 2.45, 2.53, 2.54, 2.54, 2.54, 2.54, 2.55, 2.59, 2.59, 2.59]}, "guest_Voronoi_volume_A3": 11.4, "largest_move_of_the_host_A": 0.06, "guest_Bader_charge_e": -0.57, "segregation_energy_eV": -0.02}}], "lowest_form": {"segregation_energy_eV": {"r²SCAN": -0.81, "PBEsol": -0.75, "RPBE": -0.76}, "agreement": "The methods agree on the sign. In r²SCAN, PBEsol and RPBE the interface binds the guest. They span 0.06 eV, or 7% of the largest."}, "cohesion": {"method": "The cell is parted between its two materials by 13 Å of vacuum, with a dipole correction, and relaxed. The change in the work of separation is the guest's energy on the faces less that in its lowest form at the interface (Rice and Wang's measure), so a positive one strengthens it and a negative one embrittles it. This is ideal brittle parting, with no plasticity, and it matters only as far as the guest gathers there. r²SCAN relaxed 3 of the potential's forms on the faces. The two materials stay joined at the cell's second interface.", "lab_check": "This sort missed its lab check, of the sign of a guest's effect on adhesion. With the guest in the lowest form that counted on either face, r²SCAN (in some cases r²SCAN+rVV10) had the right sign in 12 of 13 cases where it lowers a measured adhesion, and in 6 of 11 where it raises one (3 of 11 before we found values on oxides' faces unsound, and stopped counting them). With the guest kept on the wire's face those were 9 of 13 and 9 of 11. Most of the measurements are loose, and a bare face can be far more reactive than a real one.", "doubts": ["Some of these results are doubtful; see the notes after them."], "with_the_guest_on_the_face_of_the_wire": {"form": "in place of Cu, in the outermost plane of the face of Cu", "r²SCAN": {"site_without_the_guest": {"neighbours": "9 Cu at a mean 2.52 Å"}, "guest_to_neighbours_A": {"Cu": [2.5, 2.5, 2.5, 2.5, 2.51, 2.51, 2.52, 2.53, 2.53]}, "largest_move_of_the_host_A": 0.05, "guest_Bader_charge_e": -0.61, "change_in_work_function_eV": -0.1, "segregation_energy_eV": -1.02}, "change_in_work_of_separation_eV_per_guest": {"r²SCAN": -0.21, "PBEsol": -0.15, "RPBE": -0.03}, "at_this_coverage": {"r²SCAN": {"J_m2": -0.05, "percent_of_the_clean_work": -1.3}}, "agreement": "In r²SCAN and PBEsol it lowers the work of this parting, which isn't the easiest. In RPBE the value is within 0.05 eV of zero. They span 0.18 eV, or 86% of the largest."}, "with_the_guest_on_the_face_of_the_other_material": {"form": "added, 1.8 Å beyond the outermost plane of the face of TaN", "r²SCAN": {"guest_to_neighbours_A": {"Ta": [2.49, 2.49, 2.49], "N": [3.26]}, "largest_move_of_the_host_A": 0.05, "guest_Bader_charge_e": -1.07, "change_in_work_function_eV": 0.17, "segregation_energy_eV": -2.68}, "change_in_work_of_separation_eV_per_guest": {"r²SCAN": -1.86, "PBEsol": -1.56}, "at_this_coverage": {"r²SCAN": {"J_m2": -0.45, "percent_of_the_clean_work": -11.6}}}, "notes_on_the_results": {"doubts": ["In r²SCAN, on the faces, the cell without the guest is magnetic, which may be an artefact.", "The clean Cu parts more easily within itself, so this isn't where the joint would break, and its own atoms may also gain by staying on the other face."]}}, "structure": {"about": "The lowest form at the interface, relaxed in r²SCAN, in Å, from the guest outwards. The interface is normal to z.", "cell": [[7.585, 4.379, 0.0], [-7.585, 4.379, 0.0], [0.0, 0.0, 25.724]], "atoms": "P 0.00 0.00 0.00; Cu -1.14 1.98 -0.18; Cu -1.13 -1.98 -0.18; Cu 2.28 0.00 -0.19; Ta 0.82 -1.43 2.11; Ta 0.82 1.44 2.11; Ta -1.66 0.01 2.11; Cu 0.06 -1.45 -2.29; Cu -1.28 0.69 -2.29; Cu 1.24 0.78 -2.29; Cu -2.73 -0.01 -0.20; Cu 1.37 2.37 -0.20; Cu 1.38 -2.37 -0.20; Cu -2.54 -1.47 -2.29; Cu 2.55 -1.47 -2.29; Cu 0.00 2.94 -2.29; N 1.69 0.00 3.58; N -0.85 -1.46 3.58; N -0.85 1.47 3.58; Ta 3.41 0.00 2.12; Ta -1.71 -2.95 2.12; Ta -1.71 2.96 2.12; Cu 3.89 -2.02 -0.21; Cu 3.89 2.03 -0.21; Cu -1.30 -3.59 -2.27; Cu -2.46 2.92 -2.27; Cu 3.77 0.67 -2.27; Cu -3.81 0.77 -2.28; Cu -1.26 -0.73 -4.34; Cu 1.27 -0.72 -4.34; Cu -0.01 1.46 -4.34; N 1.68 -2.91 3.57; N 1.68 2.92 3.57; N -3.37 0.01 3.57; Ta -4.23 -1.44 2.11; Ta -4.23 1.45 2.10; Cu -5.05 0.00 -0.17; Cu 5.06 0.00 -0.16; Cu 0.00 -2.92 -4.34; Cu -2.53 1.47 -4.34; Cu 2.53 1.46 -4.34; Ta 0.84 -1.46 5.01; Ta 0.84 1.47 5.00; Ta -1.69 0.01 5.00; Cu -5.01 -1.45 -2.28; N 4.21 -1.46 3.58; N 4.21 1.47 3.58; Cu -3.79 -0.72 -4.35; Cu 2.52 -2.92 -4.35; Cu 3.81 -0.74 -4.35; Ta 3.37 0.01 5.01; Ta -1.69 -2.91 5.01; Ta -1.69 2.92 5.01; Cu 0.00 0.00 -6.41; N 1.68 0.01 6.45; N -0.85 -1.45 6.45; N -0.85 1.47 6.45; Ta -4.22 -1.45 5.00; Ta -4.22 1.47 5.00; Cu -6.33 0.70 -2.28; Cu 5.04 1.46 -4.35; Cu -1.27 -2.19 -6.40; Cu -1.26 2.20 -6.40; Cu 1.26 -2.18 -6.41; Cu 2.53 0.00 -6.41; Cu 1.26 2.19 -6.41; Cu -2.52 0.00 -6.41; Ta -6.73 0.01 2.10; N 1.68 -2.91 6.45; N 1.68 2.92 6.45; N -3.38 0.01 6.45; Cu 7.40 -0.01 -0.21; N 6.74 0.01 3.58; Cu -6.31 -0.73 -4.35; Cu 6.33 -0.71 -4.35; Cu 0.00 -4.37 -6.41; Cu 3.79 -2.19 -6.41; Cu -3.80 -2.18 -6.41; N 4.21 -1.46 6.46; N 4.21 1.47 6.46; Ta 0.84 -1.46 7.90; Ta 0.84 1.47 7.90; Ta -1.69 0.01 7.90; Cu -5.06 0.00 -6.41; Cu 5.06 0.00 -6.42; Ta -6.75 0.01 5.00; Ta 3.37 0.01 7.90; Ta -1.69 -2.91 7.90; Ta -1.69 2.92 7.90; Cu -0.01 -1.46 -8.47; Cu 1.27 0.73 -8.47; Cu -1.26 0.74 -8.47; Cu 2.53 -1.45 -8.48; Cu -2.53 -1.46 -8.47; Cu 0.00 2.92 -8.47; Ta -4.22 -1.46 7.90; Ta -4.22 1.46 7.90; Cu 1.27 -3.64 -8.47; Cu 2.52 2.92 -8.47; Cu -3.79 0.73 -8.47; Cu -1.26 -3.65 -8.47; Cu 3.79 0.74 -8.47; N 6.74 0.01 6.46; N 1.69 0.00 9.33; N -0.85 -1.46 9.33; N -0.85 1.47 9.33; N 1.68 -2.91 9.33; N 1.68 2.92 9.33; N -3.37 0.00 9.33; Cu 5.05 -1.46 -8.47; N 4.21 -1.46 9.33; N 4.21 1.47 9.33; Ta -6.75 0.01 7.90; Cu 1.24 -0.76 -10.54; Cu -1.28 -0.69 -10.54; Cu 0.04 1.46 -10.54; Ta 0.83 -1.43 10.80; Ta 0.83 1.44 10.80; Ta -1.66 0.01 10.80; Cu 0.00 -2.91 -10.55; Cu 2.52 1.47 -10.55; Cu -2.53 1.46 -10.55; Cu 3.78 -0.69 -10.54; Cu -2.49 -2.92 -10.54; Cu -1.29 3.62 -10.53; Cu -3.82 -0.76 -10.54; Ta 3.39 0.01 10.80; Ta -1.70 -2.94 10.80; Ta -1.70 2.95 10.80; N 6.74 0.00 9.33; Ta -4.23 -1.43 10.80; Ta -4.23 1.44 10.80; Cu -5.02 1.46 -10.54; Cu -6.34 -0.69 -10.54; Cu 0.00 0.00 -12.65; Ta -6.72 0.01 10.80; Cu 2.35 0.01 -12.61; Cu -1.18 -2.04 -12.61; Cu -1.18 2.04 -12.61; Cu 1.34 -2.34 -12.61; Cu 1.35 2.34 -12.61; Cu -2.71 0.01 -12.61; Cu 3.87 2.04 -12.61; Cu 3.88 -2.04 -12.61; Cu 5.05 0.00 -12.65; Cu -5.06 0.00 -12.65; Cu 7.41 0.01 -12.61"}, "run_times": ["relaxations with the learned potential PET-MAD, which propose the guest's sites, 3 runs (108 to 147 atoms): 177 to 321 s each on 16 vCPUs (AMD EPYC, Intel Xeon).", "r²SCAN relaxation, 4 runs (108 to 109 atoms): 95 to 232 s each on 8 vCPUs (AMD EPYC, Intel Xeon).", "r²SCAN single point, with a search for lower electronic states, in the DFT code, 3 runs (108 to 147 atoms): 36 to 220 s each on one H200.", "r²SCAN single point, with a search for lower electronic states, in the DFT code (108 atoms): 1,045 s on 16 vCPUs (AMD EPYC 9755).", "PBEsol stresses of the perfect crystal, for its lattice, in the DFT code (1 atoms): 4 s on 16 vCPUs (AMD EPYC).", "PBEsol single point, with a search for lower electronic states, in the DFT code, 2 runs (108 to 147 atoms): 512 to 542 s each on 16 vCPUs (AMD EPYC, Intel Xeon).", "PBEsol single point, with a search for lower electronic states, in the DFT code, 2 runs (108 to 147 atoms): 22 to 85 s each on one H200.", "RPBE stresses of the perfect crystal, for its lattice, in the DFT code (1 atoms): 5 s on 16 vCPUs (AMD EPYC).", "RPBE single point, with a search for lower electronic states, in the DFT code, 2 runs (108 to 147 atoms): 506 to 888 s each on 16 vCPUs (AMD EPYC, Intel Xeon).", "RPBE single point, with a search for lower electronic states, in the DFT code, 5 runs (108 to 148 atoms): 30 to 84 s each on one H100.", "r²SCAN relaxation, in which at least one calculation stopped for want of memory, 13 runs: 510 to 4,254 s each on 8 vCPUs (AMD EPYC, Intel Xeon).", "r²SCAN relaxation, 12 runs (147 to 148 atoms): 298 to 2,249 s each on 16 vCPUs (AMD EPYC, Intel Xeon).", "r²SCAN relaxation, 6 runs (147 to 148 atoms): 18 to 22 s each on one H100.", "r²SCAN single point, with a search for lower electronic states, in the DFT code, 9 runs (147 to 148 atoms): 61 to 199 s each on one H100.", "PBEsol single point, with a search for lower electronic states, in the DFT code, 4 runs (147 to 148 atoms): 33 to 74 s each on one H100.", "r²SCAN single point, with a search for lower electronic states, in the DFT code, in which at least one calculation stopped for want of memory (147 atoms): 4,611 s on 16 vCPUs (AMD EPYC).", "RPBE single point, with a search for lower electronic states, in the DFT code (147 atoms): 85 s on one H200."]}